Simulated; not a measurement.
{"formula": "Ba2CoSbO6", "space_group": "I4/mmm", "property": "electronic permittivity and Born charges", "method": {"name": "HSE06 perturbation theory, with the ions held, on the structure from r²SCAN+U (U = 2.3 eV on Co), in its magnetic order", "program": "dft", "known_error": "In our tests of HSE06 on 15 magnetic insulators, beside four in which it gave no value or didn't finish, the electronic permittivity was typically 6% from the measured one, and no crystal's mean error was much over 10%, except in two compounds of Eu, whose values were 20 and 51% too high."}, "notes": ["The indices and the reflectance, at normal incidence, hold well below the gap and above the vibrations, and the polarisability is by Clausius and Mossotti's relation. A single permittivity is a mean over directions, and the single index and the reflectance follow from the mean electronic permittivity. The principal indices are listed lowest first, and the birefringence is their spread.", "Tensors have x along a and y in the plane of a and b, and a Born tensor is that of the atom at its site's listed position, with a row for each direction of the field. An element's sites are numbered in the structure's order.", "The structure's stability wasn't tested in HSE06.", "The values leave out spin–orbit coupling.", "The remaining notes are on the crystal's structure and ground state.", "In our tests on oxides, the gap in r²SCAN with a U missed measured ones by 0.5 eV on average, and was about as often too wide as too narrow.", "r²SCAN+U can choose the wrong magnetic order, or give one to a crystal that really has none."], "caution": "Some of these results are doubtful; see the notes after them.", "values": {"electronic_permittivity": 4.96, "refractive_index": 2.23, "principal_refractive_indices": [2.144, 2.144, 2.383], "birefringence": 0.239, "reflectance_below_the_gap": 0.145, "electronic_polarisability_Å3_per_formula_unit": 18.2, "electronic_permittivity_tensor": [[4.6, 0, 0], [0, 4.6, 0], [0, 0, 5.68]], "born_charges_e": [{"site": "Ba", "mean": 2.76, "tensor": [[2.75, 0, 0], [0, 2.75, 0], [0, 0, 2.8]]}, {"site": "Co", "mean": 4.34, "tensor": [[3.79, 0, 0], [0, 3.79, 0], [0, 0, 5.46]]}, {"site": "Sb", "mean": 5.9, "tensor": [[5.26, 0, 0], [0, 5.26, 0], [0, 0, 7.17]]}, {"site": "O1", "mean": -2.88, "tensor": [[-1.85, 0, 0], [0, -1.85, 0], [0, 0, -4.92]]}, {"site": "O2", "mean": -2.5, "tensor": [[-2.71, -0.73, 0], [-0.73, -2.71, 0], [0, 0, -2.1]]}]}, "structure": {"cell": {"a": 5.831, "c": 7.86}, "sites": [["Ba", "4d", 0, 0.5, 0.25], ["Co", "2a", 0, 0, 0], ["Sb", "2b", 0, 0, 0.5], ["O", "4e", 0, 0, 0.2395], ["O", "8h", 0.2599, 0.2599, 0]], "relaxed_in": "r²SCAN+U (U = 2.3 eV on Co)", "starting_structure": "a calculated one from the Alexandria database"}, "ground_state": {"method": "r²SCAN+U", "program": "dft", "energy_above_hull_meV_per_atom": 10, "magnetic_order": "antiferromagnetic", "kind_of_order_is_decided_in_this_method": false}, "notes_on_the_results": {"notes": ["Where the gap without exact exchange is narrow or closed, as it is here, HSE06's electronic permittivity can be far off.", "The remaining notes are on the crystal's structure and ground state.", "The crystal lies 10 meV per atom above another structure of this formula, one built by analogy with a form of Ba₂CoIrO₆, in space group C2/m."]}, "run_times": {"this_property": ["HSE06 single point (20 atoms, 3×3×3 k-mesh, spin-polarised): 1.8 min on 16 vCPUs (AMD EPYC).", "HSE06 DFPT permittivity and Born charges with their ground state (20 atoms, 3×3×3 k-mesh, further k-points of its own for the field's response, spin-polarised): 3.0 min on 32 vCPUs (AMD EPYC).", "Together these used 2.1 vCPU-hours."]}}